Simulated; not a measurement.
{"formula": "CsLa(SO4)2", "space_group": "P2_1/c", "property": "surface energy and band edges", "of": {"face": "(1 0 0)", "termination": "Cs, with 2 O at 1.44 Å beneath it as cut"}, "method": {"name": "r²SCAN on a slab, with HSE06 for the band edges that are marked so", "program": "dft", "known_error": "In our tests on ten faces, ionisation energies were on average 0.4 eV off in HSE06 and 0.8 in r²SCAN, and up to 1.1 and 1.7 too low (MgO), and seven faces' affinities 0.3 and 0.4 eV off on average, and up to 0.9 and 1.2; the surface energy is untested."}, "notes": ["The cut breaks 27.0 Cs–O (3.20 to 3.85 Å) bonds per nm², for the two new faces together.", "The slab is bare and stoichiometric. A learned potential (PET-OMat) chose its cut and starting positions, from which r²SCAN relaxed it, with its middle held. A reconstruction may have been missed.", "The remaining notes are on the crystal's structure and ground state.", "The gap in r²SCAN is typically 20 to 30% too narrow, by our tests."], "values": {"surface_energy_J_per_m2": 0.23, "ionisation_energy_eV": 5.92, "electron_affinity_eV": 0.64, "ionisation_energy_hse06_eV": 6.8, "electron_affinity_hse06_eV": -0.83, "tensile_surface_stress_averaged_over_directions_N_per_m": 0.1, "outer_atoms_move_out_from_slab_middle_A": {"Cs": -0.32}}, "structure": {"cell": {"a": 7.975, "b": 5.522, "c": 18.755, "beta": 113.56}, "sites": [["Cs", "4e", 0.0221, 0.2309, 0.3849], ["La", "4e", 0.4944, 0.687, 0.3632], ["S", "4e", 0.2965, 0.2336, 0.2535], ["S", "4e", 0.3483, 0.7566, 0.5213], ["O", "4e", 0.215, 0.0552, 0.7766], ["O", "4e", 0.2222, 0.2113, 0.1679], ["O", "4e", 0.2394, 0.5625, 0.5374], ["O", "4e", 0.264, 0.0095, 0.2886], ["O", "4e", 0.3, 0.7208, 0.9369], ["O", "4e", 0.3112, 0.5083, 0.0506], ["O", "4e", 0.457, 0.1882, 0.9369], ["O", "4e", 0.4981, 0.2185, 0.7809]], "relaxed_in": "r²SCAN", "starting_structure": "a measured one from the Crystallography Open Database", "slab": {"atoms": 144, "thickness_A": 21.9, "surface_cell": {"a": 5.52, "b": 18.76, "gamma": 90.0}}}, "ground_state": {"method": "r²SCAN", "program": "dft", "energy_above_hull_meV_per_atom": 0, "magnetic_order": "none"}, "run_times": {"this_property": ["The learned potential PET-OMat, first guess at the structure, which DFT may not use (48 atoms): 11 s on 4 vCPUs (AMD EPYC).", "The learned potential PET-OMat, screening and relaxations of candidate slabs, 4 runs: from 3.8 min (at most 128 atoms, 1 face) to 21 min (at most 200 atoms, 5 faces) on 16 vCPUs, summing to 38 min.", "r²SCAN relaxation in a fixed cell, 10 runs (3 k-points, cell with vacuum): from 59 s (96 atoms, 8 steps) to 2.2 min (144 atoms, 7 steps) on 16 vCPUs (Intel Xeon), summing to 16 min.", "r²SCAN single point, 18 runs: from 16 s (96 atoms, 3 k-points, cell with vacuum) to 4.0 min (144 atoms, 8 k-points, cell with vacuum) on 16 vCPUs, summing to 25 min.", "r²SCAN single point with band energies, 6 runs: from 12 s (48 atoms, 12 k-points, bands at 1 k-point) to 13 min (144 atoms, 8 k-points, bands at 18 k-points, cell with vacuum) on 16 vCPUs (Intel Xeon), summing to 35 min.", "r²SCAN single point with band energies (48 atoms, 8 k-points, bands at 1 k-point): 22 s on 4 vCPUs (Intel Xeon).", "HSE06 single point with band energies (48 atoms, 8 k-points, bands at 5 k-points): 76 s on 32 vCPUs (Intel Xeon).", "HSE06 single point, 5 runs (96 atoms, 3 k-points, cell with vacuum): 73 s to 7.3 min each on 16 vCPUs, summing to 23 min.", "Together these used 37 vCPU-hours.", "These runs were for 5 cuts of its faces together."]}}